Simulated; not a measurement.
{"formula": "Be2B", "space_group": "Fm-3m", "property": "relaxed structure and ground state", "method": {"name": "RPBE", "program": "dft", "in_general": "The crystal is relaxed with density functional theory in a plane-wave PAW code, using RPBE, a GGA functional, with spin. DFT starts from a learned potential's guess (PET-MAD or PET-OMat) where that lies near the starting structure, and from the starting structure too where the guess goes far. A few collinear magnetic orders are tried wherever a moment survives, and the relaxation keeps the starting symmetry unless such an order lowers it. All this is at 0 K, for perfectly ordered crystals, without zero-point energy, spin–orbit coupling, a Hubbard U or long-range dispersion forces."}, "structure": {"cell": {"a": 4.603}, "sites": [["Be", "8c", 0.25, 0.25, 0.25], ["B", "4a", 0, 0, 0]], "relaxed_in": "RPBE", "starting_structure": "a measured one from the Crystallography Open Database", "before_relaxation": {"space_group": "Fm-3m", "cell": {"a": 4.67}, "sites": [["Be", "8c", 0.25, 0.25, 0.25], ["B", "4a", 0, 0, 0]]}}, "values": {"volume_Å3_per_atom": 8.13, "density_g_per_cm3": 1.96, "formation_energy_eV_per_atom": 0.041, "band_gap_eV": 0.0, "magnetic_order": "none"}, "measured": ["Measured at an unlisted temperature: a = 4.670 Å (Wyckoff, Crystal Structures, volume 1, 1963; COD 9009052). The relaxed volume is 4.2% smaller."], "notes_on_the_results": {"notes": ["Relaxed Be₂B: space group Fm-3m, 3 atoms in the primitive cell, 8.13 Å³ per atom, 1.96 g/cm³", "Neighbours: Be has 4 B at 1.99 Å and 6 Be at 2.30 Å [BeB₄ tetrahedron]. B has 8 Be at 1.99 Å [BBe₈ cube].", "Formation energy: 0.041 eV per atom, from hcp Be (space group P6_3/mmc) and α-rhombohedral B (space group R-3m).", "Magnetism: no moments survive from a start with parallel spins.", "Band gap (RPBE): none, so it is a metal. The density of states at the Fermi level, averaged over about 0.1 eV, is 0.26 per eV per atom."]}, "run_times": {"this_calculation": ["RPBE single point, 3 runs (3 atoms): from 1 s (7×7×7 k-mesh, spin-polarised) to 1 s (11×11×11 k-mesh, light settings) on 4 vCPUs, summing to 3 s.", "RPBE relaxation, 2 runs (3 atoms, 4 steps): 3 s (12×12×12 k-mesh) and 3 s (20×20×20 k-mesh) on 4 vCPUs.", "RPBE single point with band energies (3 atoms, 12×12×12 k-mesh, bands at 256 k-points): 1 s on 4 vCPUs (AMD EPYC).", "Together these used 40 vCPU-seconds."]}}